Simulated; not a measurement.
{"formula": "NH3", "space_group": "P2_13", "property": "spin–orbit splittings at the band edges", "method": {"name": "r²SCAN with spin–orbit coupling", "program": "dft", "known_error": "In our tests on 11 semiconductors with no atom heavier than tellurium, r²SCAN's split-off energies were typically 5% under the measured ones (in Carrier and Wei, arXiv:cond-mat/0403409), while its gaps are usually too narrow, and its spin splittings have had only one test against measurement (Sakano et al., arXiv:1205.3005)."}, "notes": ["The bands, and so the gap, were made self-consistent with spin–orbit coupling, with no atom moved.", "The remaining notes are on the crystal's structure and ground state.", "One of its competing phases is an azide, and r²SCAN makes azides too stable beside N₂. So an azide can seem stable though the real one would release energy by giving off N₂.", "In a crystal of molecules, the gap in r²SCAN+rVV10 was typically 35 to 45% narrower than by G₀W₀ in our tests."], "values": {"r²SCAN_gap_without_the_coupling_eV": 5.14, "r²SCAN_gap_with_the_coupling_eV": 5.14, "valence_top_at": "Γ", "conduction_bottom_at": "Γ", "valence_spin_splitting_meV": 0, "valence_spin_splitting_coefficient_α_eV_Å": "under 0.05", "conduction_spin_splitting_meV": 0, "conduction_spin_splitting_coefficient_α_eV_Å": "under 0.05"}, "structure": {"cell": {"a": 4.889}, "sites": [["N", "4a", 0.0338, 0.0338, 0.0338], ["H", "12b", 0.0218, 0.3595, 0.3664]], "relaxed_in": "r²SCAN+rVV10", "starting_structure": "a calculated one from the Materials Project"}, "ground_state": {"method": "r²SCAN+rVV10", "program": "dft", "energy_above_hull_meV_per_atom": 0, "magnetic_order": "none"}, "notes_on_the_results": {"notes": ["Without the coupling, neither edge is a threefold level that lies clear of the other bands, so no split-off energy is given.", "Spins at the valence edge: the band's two branches lie within 1 meV of each other. Near Γ they have no splitting that is linear in k, or one with a coefficient under 0.05 eV Å.", "Spins at the conduction edge: the band's two branches lie within 1 meV of each other. Near Γ they have no splitting that is linear in k, or one with a coefficient under 0.05 eV Å."]}, "run_times": {"this_property": ["r²SCAN single point, 2 runs (16 atoms): 2 s (5×5×5 k-mesh) and 7 s (432 k-points) on 4 vCPUs.", "r²SCAN single point with band energies, 2 runs (16 atoms, 5×5×5 k-mesh): 5 s (bands at 35 k-points) and 8 s (bands at 2 k-points) on 4 vCPUs (Intel Xeon).", "r²SCAN+SOC single point with band energies (16 atoms, 5×5×5 k-mesh, with a search for the band edges): 12 s on 16 vCPUs (Intel Xeon).", "Together these used 4.7 vCPU-minutes."]}}